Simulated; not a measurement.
{"formula": "Rb3CoF6", "space_group": "C2/m", "property": "band gap", "method": {"name": "HSE06, without phonons or spin–orbit coupling", "program": "dft", "known_error": "In our tests on 44 magnetic insulators of 3d metals, HSE06 missed the measured gap, mostly an edge of absorption, by 0.7 eV on average, and was usually too wide."}, "notes": ["Whether the gap is direct is judged in the zone of the magnetic cell, which is twice as large as the crystal's primitive cell and folds its bands.", "Excitations within a partly filled d shell can absorb light far below this gap.", "The remaining notes are on the crystal's structure and ground state.", "r²SCAN+U can choose the wrong magnetic order, or give one to a crystal that really has none.", "With a U, an order of the d orbitals can distort a crystal far more than it really does."], "values": {"band_gap_eV": 4.19, "gap_type": "direct", "least_direct_gap_eV": 4.19, "sizes_of_the_largest_moments_within_atomic_spheres_μB": {"Co": 3.22, "F": 0.1}}, "structure": {"cell": {"a": 10.782, "b": 6.225, "c": 6.488, "beta": 123.04}, "sites": [["Rb", "2a", 0, 0, 0], ["Rb", "4i", 0.2416, 0, 0.7348], ["Co", "2d", 0, 0.5, 0.5], ["F", "4i", 0.2958, 0, 0.2163], ["F", "8j", 0.0475, 0.2803, 0.3483]], "relaxed_in": "r²SCAN+U (U = 2.3 eV on Co)", "starting_structure": "a calculated one from the Materials Cloud three-dimensional crystals database, as copied in the data set Massive Atomic Diversity"}, "ground_state": {"method": "r²SCAN+U", "program": "dft", "energy_above_hull_meV_per_atom": 0, "band_gap_eV": 2.58, "magnetic_order": "antiferromagnetic"}, "notes_on_the_results": {"notes": ["The remaining notes are on the crystal's structure and ground state.", "The crystal's relaxation began in space group Fm-3m with 10 atoms in the primitive cell, and didn't keep that symmetry."]}, "run_times": {"this_property": ["HSE06 single point with band energies (20 atoms, 24 k-points, bands at 3 k-points, spin-polarised): 64 s on 16 vCPUs (AMD EPYC)."]}}